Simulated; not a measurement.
{"formula": "Cd4ZnTe5", "space_group": "R3m", "property": "Raman spectrum", "method": {"name": "harmonic modes at Γ, from force constants by displacements in r²SCAN+rVV10, and Born charges and Raman tensors by perturbation theory in r²SCAN, with Placzek's formula for a powder's areas at 532 nm and 300 K, off resonance", "program": "The DFT code, with our own scripts for the modes, their symmetries and their areas", "known_error": "In our tests on 40 insulators, half of 110 measured Raman lines were met within 1.4%, and nine in ten within 7%; the line of largest area was the one that is measured strongest in 8 of 10 crystals (whose spectra we took from memory), and no efficiency was set against a measured one."}, "notes": ["Strongest means of largest area. Widths aren't calculated, and a narrow line may stand taller.", "Only a few kinds of bond are examined in naming a mode's motion, so it may also stretch others.", "Polar modes are given at their transverse frequencies, with only the Raman area that is scattered within about 15 cm⁻¹ of those. Their longitudinal and oblique waves scatter at other frequencies, and are left out of the lines, the total and the shares.", "The values leave out spin–orbit coupling.", "The remaining notes are on the crystal's structure and ground state.", "Without spin–orbit coupling, a narrow gap in r²SCAN+rVV10 of a compound of Sb, Te, Hg or Tl can be too wide as well as too narrow.", "With spin–orbit coupling a gap in r²SCAN+rVV10 is usually too narrow, so it needn't be nearer the real one than the gap without."], "caution": "Some of these results are doubtful; see the notes after them.", "values": {"lines_allowed_by_symmetry": 18, "strongest_line_cm-1": 109, "strongest_line_percent_of_area": 23, "strongest_line_efficiency_1e-9_per_cm_per_sr": 73, "total_efficiency_1e-9_per_cm_per_sr": 310, "lines": [{"frequency_cm-1": 21, "symmetry": "E", "area_percent_of_strongest": null, "kinetic_energy_and_motion": "Te 53%, Cd 41%"}, {"frequency_cm-1": 22, "symmetry": "E", "area_percent_of_strongest": null, "kinetic_energy_and_motion": "Te 50%, Cd 50%"}, {"frequency_cm-1": 26, "symmetry": "E", "area_percent_of_strongest": null, "kinetic_energy_and_motion": "Cd 51%, Te 48%"}, {"frequency_cm-1": 34, "symmetry": "E", "area_percent_of_strongest": null, "kinetic_energy_and_motion": "Te 56%, Zn 24%, Cd 20%"}, {"frequency_cm-1": 61, "symmetry": "A1", "area_percent_of_strongest": 27, "kinetic_energy_and_motion": "Te 51%, Cd 49%"}, {"frequency_cm-1": 63, "symmetry": "A1", "area_percent_of_strongest": 23, "kinetic_energy_and_motion": "Te 56%, Cd 32%"}, {"frequency_cm-1": 105, "symmetry": "A1", "area_percent_of_strongest": 16, "kinetic_energy_and_motion": "Cd 58%, Te 42%"}, {"frequency_cm-1": 109, "symmetry": "A1", "area_percent_of_strongest": 100, "kinetic_energy_and_motion": "Te 54%, Cd 30%, Zn 15%"}, {"frequency_cm-1": 144, "symmetry": "E", "area_percent_of_strongest": 93, "kinetic_energy_and_motion": "Te 46%, Cd 45%; stretches Cd–Te"}, {"frequency_cm-1": 145, "symmetry": "E", "area_percent_of_strongest": 23, "kinetic_energy_and_motion": "Te 46%, Cd 39%; stretches Cd–Te"}, {"frequency_cm-1": 146, "symmetry": "E", "area_percent_of_strongest": 21, "kinetic_energy_and_motion": "Te 43%, Zn 31%, Cd 25%"}, {"frequency_cm-1": 147, "symmetry": "A1", "area_percent_of_strongest": 33, "kinetic_energy_and_motion": "Te 49%, Cd 49%; stretches Cd–Te"}, {"frequency_cm-1": 147, "symmetry": "E", "area_percent_of_strongest": 3, "kinetic_energy_and_motion": "Te 51%, Cd 42%; stretches Cd–Te"}, {"frequency_cm-1": 148, "symmetry": "E", "area_percent_of_strongest": 11, "kinetic_energy_and_motion": "Te 52%, Cd 47%; stretches Cd–Te"}, {"frequency_cm-1": 151, "symmetry": "A1", "area_percent_of_strongest": 23, "kinetic_energy_and_motion": "Te 58%, Cd 42%; stretches Cd–Te"}, {"frequency_cm-1": 157, "symmetry": "A1", "area_percent_of_strongest": 6, "kinetic_energy_and_motion": "Te 51%, Cd 45%; stretches Cd–Te"}, {"frequency_cm-1": 165, "symmetry": "A1", "area_percent_of_strongest": 19, "kinetic_energy_and_motion": "Cd 51%, Te 49%; stretches Cd–Te"}, {"frequency_cm-1": 185, "symmetry": "A1", "area_percent_of_strongest": 32, "kinetic_energy_and_motion": "Zn 62%, Te 34%; stretches Zn–Te"}], "optical_modes_by_where_symmetry_allows_them": {"Raman and infrared": "9A1 + 9E"}, "mean_electronic_permittivity": 7.61}, "structure": {"cell": {"a": 4.543, "c": 55.94}, "sites": [["Cd", "3a", 0, 0, 0], ["Cd", "3a", 0, 0, 0.1969], ["Cd", "3a", 0, 0, 0.4015], ["Cd", "3a", 0, 0, 0.5985], ["Zn", "3a", 0, 0, 0.7997], ["Te", "3a", 0, 0, 0.1465], ["Te", "3a", 0, 0, 0.3512], ["Te", "3a", 0, 0, 0.5482], ["Te", "3a", 0, 0, 0.7526], ["Te", "3a", 0, 0, 0.9497]], "relaxed_in": "r²SCAN+rVV10", "starting_structure": "a calculated one from the Alexandria database"}, "ground_state": {"method": "r²SCAN+rVV10", "program": "dft", "energy_above_hull_meV_per_atom": 14, "magnetic_order": "none"}, "notes_on_the_results": {"notes": ["Its lines under 50 cm⁻¹ aren't counted among the strongest, in the shares or in the efficiencies. They lie close to the laser's own line, and their areas go nearly as the inverse square of an unsure frequency. As calculated, and in percent of the strongest line above 50 cm⁻¹, those areas are under 1 at 21, 6 at 22, 4 at 26 and 236 at 34 cm⁻¹.", "The line at 144 cm⁻¹ is 93% as strong as the strongest, so a small error could make them change places.", "In the vibration at 109 cm⁻¹, with the largest move of an atom taken as 0.1 Å, the first-order changes of length include −0.01 to +0.03 Å for Zn–Te (2.64 to 2.73 Å long, and changing most at 2.73) and −0.06 to +0.05 Å for Cd–Te (2.80 to 2.82 Å long).", "For the three strongest lines above 50 cm⁻¹, the sites with at least 15% of the kinetic energy are: Te4 (27%), Te2 (17%) and Zn (15%) in the A1 line at 109 cm⁻¹; Cd2 (29%) and Te3 (27%) in the E line at 144 cm⁻¹; Te2 (23%) and Cd2 (17%) in the A1 line at 147 cm⁻¹. An element's sites are numbered in the structure's order.", "With a least direct gap of only 1.15 eV in r²SCAN+rVV10, the Raman strengths are rough, and in our test a gap of 1.2 eV gave ZnO the wrong strongest line. They grow fast as a gap narrows, so any error in the gap shows in them, and a laser of 2.33 eV that is near the real gap, or above it, gives other strengths, by resonance.", "A separate calculation of its harmonic spectrum, by frozen waves, found no imaginary mode at its own wavevectors."]}, "run_times": {"this_property": ["r²SCAN+rVV10 finite-difference Γ-point phonons with their ground state (10 atoms, 100 k-points): 1.7 min on 16 vCPUs (AMD EPYC).", "r²SCAN DFPT permittivity and Born charges with their ground state (10 atoms, 100 k-points, 200-point k-mesh for the density and further k-points of its own for the field's response): 7.3 min on 4 vCPUs (Intel Xeon 6975P-C).", "r²SCAN DFPT Raman tensors and χ⁽²⁾ with their ground state (10 atoms, 25 k-points, 675-point k-mesh for the density and further k-points of its own for the field's response): 13 min on 16 vCPUs (AMD EPYC).", "Together these used 4.3 vCPU-hours."]}}